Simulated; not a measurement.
{"formula": "Hf3Rh5", "space_group": "Pbam", "property": "orbital make-up of the electronic states", "method": {"name": "r²SCAN, with Löwdin's projections of the states", "program": "our DFT code", "known_error": "In our tests on 61 crystals, our DFT code and VASP agreed within 0.05 eV on a centre and 1 point on a share nine times in ten, but another choice of orbitals often changes a share by 10 to 60% of itself, and typically moves a centre by 0.1 eV, or by 0.3 for an early metal's d and 0.7 for a metal's p."}, "notes": ["Our DFT code projects the states on free atoms' orbitals, made orthogonal by Löwdin's method, and our own script averages over energy, so counts and shares are approximate.", "A shell's centre is the mean energy of the middle 80% of its filled states, over all its element's atoms, and its marks are the means around their 10% and 90% points. Its count includes its share of the bonds, so a formally empty shell has one too.", "Energies are from the Fermi level, and states are counted down to −12 eV, or −17 for Hf 5d. A shell may have gaps between its marks, so its centre is a mean and needn't be a level. Weight in a distant band can pull a mark far out, and the centre too.", "Densities of states are of both spins, and are converged to about 5%, except beside narrow peaks and in dips. Those at the Fermi level are averaged over about 0.1 eV, so beside a steep edge they take in its tail.", "The rest of the states lies in shells that aren't named, such as most elements' outer s, or in no orbital, as between the atoms. Most metals' empty p shells aren't projected on, so their neighbours' counts and shares take in part of that weight.", "These states are calculated without spin–orbit coupling, which would split Hf 5d."], "structure": {"cell": {"a": 5.577, "b": 10.843, "c": 4.264}, "sites": [["Hf", "2a", 0, 0, 0], ["Hf", "4h", 0.1567, 0.3544, 0.5], ["Rh", "2c", 0, 0.5, 0], ["Rh", "4g", 0.1009, 0.7577, 0], ["Rh", "4h", 0.1832, 0.1073, 0.5]], "relaxed_in": "r²SCAN", "starting_structure": "a calculated one from the Materials Project"}, "values": {"filled_shells": {"Hf 5d": {"electrons_per_atom": 2.8, "centre_eV": -3.13, "lower_mark_eV": -4.9, "upper_mark_eV": -0.9}, "Rh 4d": {"electrons_per_atom": 8.3, "centre_eV": -2.79, "lower_mark_eV": -4.6, "upper_mark_eV": -1.0}}, "states_at_the_fermi_level_per_eV_per_atom": 0.39, "mean_states_per_eV_per_atom_in_ranges_from_the_fermi_level": {"−1.5 to 0 eV": 0.81, "−0.3 to 0 eV": 0.54, "0 to 0.3 eV": 0.3, "0 to 1.5 eV": 0.47}, "shares_at_the_fermi_level_percent": {"Rh 4d": 53, "Hf 5d": 27, "the rest": 20}, "states_at_the_fermi_level_per_eV_per_atom_of_its_element": {"Hf 5d": 0.28, "Rh 4d": 0.33}}, "ground_state": {"method": "r²SCAN", "program": "our DFT code", "energy_above_hull_meV_per_atom": 0, "magnetic_order": "none"}, "notes_on_the_results": {"notes": ["Within 1.5 eV of the Fermi level the density of states, per eV and atom and averaged over about 0.1 eV, is highest (1.22) at the lower end of that range. Within 1.5 eV of the Fermi level it is lowest (0.21) at +0.35 eV."]}, "run_times": {"this_property": ["Our DFT code, r²SCAN single point with density of states (16 atoms, 224 k-points, 1,152-point k-mesh for the density of states): 3.6 min on 16 vCPUs (Intel Xeon)."]}}